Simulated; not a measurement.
{"formula": "La2O3", "space_group": "P-3m1", "property": "surface energy and band edges", "of": {"face": "(1 0 -1 0)", "termination": "half a plane of O, with LaO at 1.14 Å beneath it as cut"}, "method": {"name": "r²SCAN on a slab, with HSE06 for the band edges that are marked so", "program": "dft", "known_error": "In our tests on ten faces, ionisation energies were on average 0.4 eV off in HSE06 and 0.8 in r²SCAN, and up to 1.1 and 1.7 too low (MgO), and seven faces' affinities 0.3 and 0.4 eV off on average, and up to 0.9 and 1.2; the surface energy is untested."}, "notes": ["The band edges are the crystal's own, and leave out the face's states in the gap.", "The cut leaves half of one plane on each side, and a face that ends in a whole plane can have very different values.", "The cut breaks 20.7 La–O (2.37 to 2.73 Å) bonds per nm², for the two new faces together.", "The slab is bare and stoichiometric. A learned potential (PET-OMat) chose its cut and starting positions, from which r²SCAN relaxed it, with its middle held. A reconstruction may have been missed.", "The remaining notes are on the crystal's structure and ground state.", "The gap in r²SCAN is typically 20 to 30% too narrow, by our tests."], "caution": "Some of these results are doubtful; see the notes after them.", "structure": {"cell": {"a": 3.935, "c": 6.126}, "sites": [["La", "2d", "1/3", "2/3", 0.2461], ["O", "1a", 0, 0, 0], ["O", "2d", "1/3", "2/3", 0.6461]], "relaxed_in": "r²SCAN", "starting_structure": "a calculated one from the Alexandria database", "slab": {"atoms": 70, "thickness_A": 23.9, "surface_cell": {"a": 3.94, "b": 12.25, "gamma": 90.0}}}, "values": {"surface_energy_J_per_m2": 1.07, "ionisation_energy_eV": 4.93, "electron_affinity_eV": 0.7, "ionisation_energy_hse06_eV": 5.56, "electron_affinity_hse06_eV": 0.27, "gap_at_face_eV": 3.56, "empty_surface_states_below_conduction_bottom_eV": 0.66, "tensile_surface_stress_averaged_over_directions_N_per_m": -0.5, "outer_atoms_move_out_from_slab_middle_A": {"O": -0.65}}, "measured": ["Measured on La2O3 (P-3m1): electron affinity 1.9 eV."], "ground_state": {"method": "r²SCAN", "program": "dft", "energy_above_hull_meV_per_atom": 0, "magnetic_order": "none"}, "notes_on_the_results": {"notes": ["Relaxing forms new La–O bonds of 2.35 Å in place of severed ones.", "It moves O atoms by up to 1.1 Å, so the values are of a face that has rearranged, and may no longer end as it was cut.", "The lowest of the face's empty states lies only 1.36 eV under the vacuum level, and so may reach well outside the face.", "The remaining notes are on the crystal's structure and ground state.", "The crystal's relaxation moved far from the starting structure.", "The crystal's relaxation began in space group C2/m with 15 atoms in the primitive cell, and ended within 0.03 Å of the higher symmetry of space group P-3m1."]}, "run_times": {"this_property": ["The learned potential PET-OMat, first guess at the structure, which DFT may not use (5 atoms): 12 s on 4 vCPUs (AMD EPYC).", "The learned potential PET-OMat, screening and relaxations of candidate slabs, 3 runs (at most 128 atoms): from 25 s (1 face) to 2.7 min (12 faces) on 16 vCPUs (AMD EPYC), summing to 4.3 min.", "r²SCAN relaxation in a fixed cell, 5 runs (cell with vacuum): from 6 s (20 atoms, 25 k-points, 2 steps) to 63 s (70 atoms, 10 k-points, 8 steps) on 16 vCPUs (AMD EPYC), summing to 2.4 min.", "r²SCAN relaxation in a fixed cell (15 atoms, 25 k-points, cell with vacuum, 4 steps): 14 s on 4 vCPUs (AMD EPYC).", "r²SCAN single point, 9 runs: from 6 s (5 atoms, 144 k-points) to 38 s (50 atoms, 4 k-points, cell with vacuum) on 4 vCPUs (AMD EPYC), summing to 2.6 min.", "r²SCAN single point, 3 runs (cell with vacuum): from 17 s (35 atoms, 18 k-points) to 30 s (70 atoms, 12 k-points) on 16 vCPUs (AMD EPYC), summing to 76 s.", "r²SCAN single point with band energies, 3 runs (cell with vacuum): from 9 s (20 atoms, 36 k-points, bands at 16 k-points) to 71 s (70 atoms, 12 k-points, bands at 21 k-points) on 16 vCPUs (AMD EPYC), summing to 2.0 min.", "r²SCAN single point with band energies, 2 runs (5 atoms, bands at 1 k-point): 4 s (75 k-points) and 4 s (108 k-points) on 4 vCPUs (AMD EPYC).", "HSE06 single point with band energies (5 atoms, 75 k-points, bands at 5 k-points): 8 s on 16 vCPUs (AMD EPYC).", "HSE06 single point, 3 runs (cell with vacuum): from 12 s (15 atoms, 16 k-points) to 50 s (50 atoms, 4 k-points) on 16 vCPUs (AMD EPYC), summing to 92 s.", "Together these used 3.3 vCPU-hours.", "These runs were for 3 cuts of its faces together."]}}